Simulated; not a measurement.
{"formula": "CaLa2SnO", "space_group": "P4/mmm", "property": "electric field gradients and quadrupole couplings", "method": {"name": "r²SCAN+rVV10", "program": "dft", "known_error": "In our tests on 74 crystals, none a known magnet or with a U, 83 quadrupole couplings lay typically 10% from the measured ones, but small ones can be far off, and in four salts with nearly degenerate d orbitals Fe's Mössbauer splittings were mostly 1.6 to 3 times too large."}, "notes": ["The gradients are for atoms at rest. Vzz is the tensor's principal value of largest size. A coupling is the size of eQVzz/h, for the isotope's tabulated quadrupole moment Q (Stone, IAEA, INDC(NDS)-0833, 2021).", "Spin–orbit coupling is left out, which can move the gradients at and beside Sn. In our tests it moved some heavy elements' by next to nothing, and Bi's in Bi₂Se₃ by over half.", "The gradients are those of the magnetic state, whose order, uneven filling of the orbitals or slight distortion can give a site a gradient or an asymmetry that the structure's symmetry forbids. Where it makes a site's atoms differ, the largest is given. An NQR line leaves out the hyperfine field of that order, which would split it."], "caution": "Some of these results are doubtful; see the notes after them.", "structure": {"cell": {"a": 5.074, "c": 4.787}, "sites": [["Ca", "1a", 0, 0, 0], ["La", "2e", 0, 0.5, 0.5], ["Sn", "1c", 0.5, 0.5, 0], ["O", "1b", 0, 0, 0.5]], "relaxed_in": "r²SCAN+rVV10", "starting_structure": "a calculated one from the Alexandria database"}, "values": {"sites": {"Ca": {"Vzz_1e21_V_per_m2": -3.41, "asymmetry": 0.0, "isotope": "43Ca", "quadrupole_coupling_size_MHz": 3.37, "highest_NQR_line_MHz": 0.722}, "La": {"Vzz_1e21_V_per_m2": -9.61, "asymmetry": 0.35, "Vzz_axis": "at right angles to c (towards a neighbouring O)", "isotope": "139La", "quadrupole_coupling_size_MHz": 47.9, "highest_NQR_line_MHz": 10.1}, "Sn": {"Vzz_1e21_V_per_m2": -5.64, "asymmetry": 0.0}, "O": {"Vzz_1e21_V_per_m2": 0.59, "asymmetry": 0.0, "isotope": "17O", "quadrupole_coupling_size_MHz": 0.365, "highest_NQR_line_MHz": 0.109}}}, "ground_state": {"method": "r²SCAN+rVV10", "program": "dft", "energy_above_hull_meV_per_atom": 66, "magnetic_order": "ferromagnetic", "kind_of_order_is_decided_in_this_method": false}, "notes_on_the_results": {"notes": ["At Ca, Sn and O, a coarser mesh of k-points may change the gradient by up to a quarter, or by 0.04 × 10²¹ V/m² where it is small.", "The remaining notes are on the crystal's structure and ground state.", "DFT often gives a metal weak moments that the real one lacks, so this one's may not be real."]}, "run_times": {"this_property": ["r²SCAN+rVV10 single point with electric field gradients, 2 runs (5 atoms, spin-polarised): 25 s (1,458 k-points) and 48 s (3,168 k-points) on 16 vCPUs (AMD EPYC)."]}}